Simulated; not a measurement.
{"formula": "NaPd4As3", "space_group": "Imm2", "property": "orbital make-up of the electronic states", "method": {"name": "r²SCAN, with Löwdin's projections of the states", "program": "our DFT code", "known_error": "In our tests on 61 crystals, our DFT code and VASP agreed within 0.05 eV on a centre and 1 point on a share nine times in ten, but another choice of orbitals often changes a share by 10 to 60% of itself, and typically moves a centre by 0.1 eV, or by 0.3 for an early metal's d and 0.7 for a metal's p."}, "notes": ["Our DFT code projects the states on free atoms' orbitals, made orthogonal by Löwdin's method, and our own script averages over energy, so counts and shares are approximate.", "A shell's centre is the mean energy of the middle 80% of its filled states, over all its element's atoms, and its marks are the means around their 10% and 90% points. Its count includes its share of the bonds, so a formally empty shell has one too.", "Energies are from the Fermi level, and states are counted down to −12 eV, or −17 for As 4s and As 4p. A shell may have gaps between its marks, so its centre is a mean and needn't be a level. Weight in a distant band can pull a mark far out, and the centre too.", "Densities of states are of both spins, and are converged to about 5%, except beside narrow peaks and in dips. Those at the Fermi level are averaged over about 0.1 eV, so beside a steep edge they take in its tail.", "The rest of the states lies in shells that aren't named, such as most elements' outer s, or in no orbital, as between the atoms. Most metals' empty p shells aren't projected on, so their neighbours' counts and shares take in part of that weight."], "values": {"filled_shells": {"Pd 4d": {"electrons_per_atom": 9.2, "centre_eV": -3.44, "lower_mark_eV": -5.4, "upper_mark_eV": -1.7}, "As 4s": {"electrons_per_atom": 1.7, "centre_eV": -11.5, "lower_mark_eV": -12.5, "upper_mark_eV": -4.9}, "As 4p": {"electrons_per_atom": 3.5, "centre_eV": -3.89, "lower_mark_eV": -6.1, "upper_mark_eV": -0.6}}, "states_at_the_fermi_level_per_eV_per_atom": 0.44, "mean_states_per_eV_per_atom_in_ranges_from_the_fermi_level": {"−1.5 to 0 eV": 0.45, "−0.3 to 0 eV": 0.45, "0 to 0.3 eV": 0.4, "0 to 1.5 eV": 0.39}, "shares_at_the_fermi_level_percent": {"As 4p": 52, "Pd 4d": 35, "As 4s": 4, "the rest": 9}, "states_at_the_fermi_level_per_eV_per_atom_of_its_element": {"Pd 4d": 0.31, "As 4s": 0.042, "As 4p": 0.61}}, "structure": {"cell": {"a": 3.706, "b": 12.255, "c": 6.252}, "sites": [["Na", "2a", 0, 0, 0], ["Pd", "4d", 0, 0.1207, 0.4259], ["Pd", "4d", 0, 0.3299, 0.2785], ["As", "2b", 0, 0.5, 0.0769], ["As", "4d", 0, 0.3028, 0.6718]], "relaxed_in": "r²SCAN", "starting_structure": "a calculated one, made by putting other elements into a structure from the Materials Project or the Crystallography Open Database and relaxing it with the learned potential PET-OMat"}, "ground_state": {"method": "r²SCAN", "program": "our DFT code", "energy_above_hull_meV_per_atom": 36, "magnetic_order": "none"}, "notes_on_the_results": {"notes": ["Within 1.5 eV of the Fermi level the density of states, per eV and atom and averaged over about 0.1 eV, is highest (0.53) at −0.75 eV. Within 1.5 eV of the Fermi level it is lowest (0.27) at +1.05 eV."]}, "run_times": {"this_property": ["Our DFT code, r²SCAN single point with density of states (8 atoms, 10×10×10 k-mesh, 19×19×19 k-mesh for the density of states): 3.8 min on 16 vCPUs (Intel Xeon)."]}}